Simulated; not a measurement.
{"formula": "MgPtSi", "space_group": "Pnma", "property": "surface energy and work function", "of": {"face": "(1 0 0)", "termination": "Mg, with Pt at 1.19 Å beneath it as cut"}, "method": {"name": "r²SCAN on a slab", "program": "dft", "known_error": "In our r²SCAN tests, work functions were 0.2 eV too low on average and up to 0.7 (37 faces of 16 crystals), and five elements' mean surface energies within 21% of measurement; compounds' are untested."}, "notes": ["The surface stress is rough: in our test on one face of a metal, it went from 0.8 to 1.9 N/m with the mesh and the thickness.", "The cut isn't flat, but goes round some atoms.", "The cut breaks 20.4 Mg–Pt (2.98 to 3.03 Å), 20.4 Mg–Si (2.80 to 2.88 Å), 6.8 Mg–Mg (3.33 Å) and 6.8 Pt–Si (2.49 Å) bonds per nm², besides 6.8 Mg–Mg (3.40 Å) contacts, for the two new faces together.", "The slab is bare and stoichiometric. A learned potential (PET-OMat) chose its cut and starting positions, from which r²SCAN relaxed it. A reconstruction may have been missed, and no other thickness was tried.", "The values leave out spin–orbit coupling."], "values": {"surface_energy_J_per_m2": 1.1, "work_function_eV": 3.34, "tensile_surface_stress_averaged_over_directions_N_per_m": 2.1, "outer_atoms_move_out_from_slab_middle_A": {"Mg": -0.33}}, "structure": {"cell": {"a": 6.526, "b": 4.087, "c": 7.199}, "sites": [["Mg", "4c", 0.0067, 0.25, 0.1824], ["Pt", "4c", 0.1755, 0.25, 0.5665], ["Si", "4c", 0.2988, 0.25, 0.8819]], "relaxed_in": "r²SCAN", "starting_structure": "a calculated one from the Materials Cloud three-dimensional crystals database, as copied in the data set Massive Atomic Diversity", "slab": {"atoms": 24, "thickness_A": 13.1, "surface_cell": {"a": 4.09, "b": 7.2, "gamma": 90.0}}}, "ground_state": {"method": "r²SCAN", "program": "dft", "energy_above_hull_meV_per_atom": 2, "magnetic_order": "none"}, "notes_on_the_results": {"notes": ["Another cut of this face gives 1.14 J/m²."]}, "run_times": {"this_property": ["The learned potential PET-OMat, first guess at the structure, which DFT may not use (12 atoms): 10 s on 4 vCPUs (AMD EPYC).", "The learned potential PET-OMat, screening and relaxations of candidate slabs, 3 runs (at most 112 atoms): from 65 s (1 face) to 4.7 min (14 faces) on 16 vCPUs (AMD EPYC), summing to 6.9 min.", "r²SCAN relaxation in a fixed cell, 4 runs (cell with vacuum, 5 steps): from 26 s (24 atoms, 54 k-points) to 54 s (48 atoms, 30 k-points) on 16 vCPUs (AMD EPYC), summing to 2.5 min.", "r²SCAN single point, 8 runs: from 16 s (12 atoms, 1,260 k-points) to 67 s (48 atoms, 56 k-points, cell with vacuum) on 16 vCPUs (AMD EPYC), summing to 4.7 min.", "Together these used 3.8 vCPU-hours.", "These runs were for 4 cuts of its faces together."]}}